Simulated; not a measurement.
{"formula": "Ba2SrCaTe4", "space_group": "P2/m", "property": "relaxed structure and formation energy", "method": {"name": "r²SCAN+rVV10", "program": "dft", "known_error": "On compounds with a large volume per atom in our tests, it missed measured formation enthalpies by 0.06 eV per atom and volumes by 1.7% on average. Its competing phases and elements may have used one too. Put on one zero, their energies agreed within 0.13 meV per atom in nine of ten, but about one magnetic run in fifty ended in another state."}, "notes": ["A learned potential took the relaxation's first steps, and DFT finished it. No distortion of lower symmetry was looked for, except any that an order of spins or orbitals brings, so the crystal may be unstable against one.", "The values with spin–orbit coupling rest on a further run, with no atom moved. All the others leave it out.", "The hull is built from a list of measured and predicted phases of these elements, in the same method. Most of those were relaxed by a learned potential and then loosely by DFT, which in a few left the potential's cell as it was.", "A label such as Ba1 counts that element's sites, in the structure's order.", "The formation energy is relative to bcc Ba, fcc Sr (ferromagnetic in r²SCAN+rVV10, unlike the real metal; the moments lower that metal by about 8 meV per Sr atom), fcc Ca and trigonal Te.", "Our list of phases has no other structure of this formula, so none was compared.", "The gap in r²SCAN+rVV10 is typically 20 to 30% too narrow, by our tests.", "With spin–orbit coupling a gap in r²SCAN+rVV10 is usually too narrow, so it needn't be nearer the real one than the gap without."], "structure": {"cell": {"a": 8.278, "b": 4.78, "c": 8.295, "beta": 109.43}, "sites": [["Ba", "1a", 0, 0, 0], ["Ba", "1e", 0.5, 0.5, 0], ["Sr", "1f", 0, 0.5, 0.5], ["Ca", "1g", 0.5, 0, 0.5], ["Te", "2m", 0.2498, 0, 0.7326], ["Te", "2n", 0.2625, 0.5, 0.2711]], "relaxed_in": "r²SCAN+rVV10", "before_relaxation": {"source": "a calculated one from the Alexandria database", "space_group": "P2/m", "cell": {"a": 8.359, "b": 4.827, "c": 8.366, "beta": 109.45}, "sites": [["Ba", "1a", 0, 0, 0], ["Ba", "1e", 0.5, 0.5, 0], ["Sr", "1f", 0, 0.5, 0.5], ["Ca", "1g", 0.5, 0, 0.5], ["Te", "2m", 0.2498, 0, 0.732], ["Te", "2n", 0.2627, 0.5, 0.2716]]}}, "values": {"formation_energy_eV_per_atom": -2.027, "energy_above_hull_meV_per_atom": 21, "cohesive_energy_eV_per_atom": 4.36, "band_gap_eV": 1.84, "gap_is_direct": false, "least_direct_gap_eV": 1.86, "density_g_per_cm3": 4.9, "volume_Å3_per_atom": 38.69, "magnetic_order": "none", "formation_energy_with_spin_orbit_eV_per_atom": -2.02, "band_gap_with_spin_orbit_eV": 1.58, "least_direct_gap_with_spin_orbit_eV": 1.6, "dimensions_of_bonding": 3, "is_polar": false, "nearest_neighbours_Å": {"Ca–Te": 3.27, "Sr–Te": 3.33, "Ba–Te": 3.44}, "neighbours": {"Ba1": "6 Te at 3.50 Å [BaTe₆ octahedron, angles 86 to 94°]", "Ba2": "6 Te at 3.44 Å [BaTe₆ octahedron, angles 86 to 94°]", "Sr": "6 Te at 3.33 Å [SrTe₆ octahedron, angles 86 to 94°]", "Ca": "6 Te at 3.27 Å [CaTe₆ octahedron, angles 86 to 94°]", "Te1": "1 Ca at 3.27 Å, 2 Sr at 3.33 Å and 3 Ba (2 at 3.44 and 1 at 3.50 Å)", "Te2": "2 Ca at 3.27 Å, 1 Sr at 3.33 Å and 3 Ba (1 at 3.44 and 2 at 3.50 Å)"}, "lowest_mixture_of_other_formulas": [{"formula": "BaTe", "space_group": "Fm-3m", "share_of_atoms": 0.5, "formation_energy_eV_per_atom": -2.114, "structure_is_from": "the Materials Project"}, {"formula": "CaTe", "space_group": "Fm-3m", "share_of_atoms": 0.25, "formation_energy_eV_per_atom": -1.927, "structure_is_from": "the Materials Project"}, {"formula": "SrTe", "space_group": "Fm-3m", "share_of_atoms": 0.25, "formation_energy_eV_per_atom": -2.04, "structure_is_from": "the Materials Project"}], "energy_above_that_mixture_meV_per_atom": 21}, "notes_on_the_results": {"notes": ["Through its 6 Te, Ba1 shares edges with 6 Ba, 4 Sr and 2 Ca, and corners with 6 Ca. Through its 6 Te, Ba2 shares edges with 6 Ba, 2 Sr and 4 Ca, and corners with 6 Sr. Through its 6 Te, Sr shares edges with 6 Ba, 2 Sr and 4 Ca, and corners with 6 Ba. Through its 6 Te, Ca shares edges with 6 Ba, 4 Sr and 2 Ca, and corners with 6 Ba.", "No moments survive from a start with parallel spins.", "The band gap is indirect, from Γ to the zone-boundary point k = (0.5, 0.5, −0.5). The least direct gap lies at Γ. Here k is in the reciprocal axes of the conventional cell."]}, "run_times": {"relaxation_and_ground_state": ["The learned potential PET-MAD, first guess at the structure, which DFT may not use (8 atoms): 13 s on 4 vCPUs (AMD EPYC).", "r²SCAN+rVV10 single point, 2 runs (8 atoms): 7 s (16 k-points) and 17 s (32 k-points, spin-polarised) on 4 vCPUs (AMD EPYC).", "r²SCAN+rVV10 relaxation (8 atoms, 32 k-points, 5 steps): 18 s on 4 vCPUs (AMD EPYC).", "r²SCAN+rVV10 relaxation (8 atoms, 120 k-points, 2 steps): 14 s on 16 vCPUs (AMD EPYC).", "r²SCAN+rVV10 single point with band energies (8 atoms, 32 k-points, bands at 88 k-points): 11 s on 16 vCPUs (AMD EPYC).", "r²SCAN+rVV10 single point with band energies (8 atoms, 32 k-points, bands at 20 k-points): 14 s on 4 vCPUs (AMD EPYC).", "r²SCAN+rVV10+SOC single point with band energies, 2 runs (8 atoms, 16 k-points): 13 s (bands at 13 k-points) and 16 s (with a search for the band edges over many further k-points) on 16 vCPUs (AMD EPYC).", "Together these used 19 vCPU-minutes."]}}